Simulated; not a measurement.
{"formula": "TbCd2", "space_group": "P6/mmm", "property": "relaxed structure and formation energy", "method": {"name": "r²SCAN", "program": "our DFT code", "known_error": "On compounds of trivalent lanthanides with 4f in the core in our tests, it missed measured volumes by 1.5% and five formation enthalpies by 0.1 eV per atom on average. Its competing phases and elements may have used one too. Put on one zero, their energies agreed within 0.13 meV per atom in nine of ten, but about one magnetic run in fifty ended in another state."}, "notes": ["A learned potential took the relaxation's first steps, and DFT finished it. No distortion of lower symmetry was looked for, except any that an order of spins or orbitals brings, so the crystal may be unstable against one.", "The hull is built from a list of measured and predicted phases of these elements, in the same method. Most of those were relaxed by a learned potential and then loosely by DFT, which in a few left the potential's cell as it was.", "The states at the Fermi level are averaged over about 0.1 eV.", "Tb is calculated as trivalent, with its 4f electrons held in the core, so their moment and levels are left out. Its PAW file is pslibrary's, regenerated with an added f projector that was set by agreement with VASP."], "caution": "Some of these results are doubtful; see the notes after them.", "values": {"formation_energy_eV_per_atom": -0.381, "energy_above_hull_meV_per_atom": 0, "band_gap_eV": 0.0, "states_at_fermi_level_per_eV_per_atom": 0.62, "unenhanced_sommerfeld_coefficient_mJ_per_K2_per_mol_of_atoms": 1.46, "density_g_per_cm3": 8.76, "volume_Å3_per_atom": 24.25, "magnetic_order_without_4f_moments": "ferromagnetic", "kind_of_order_is_decided_in_this_method": false, "net_moment_without_4f_moments_μB_per_formula_unit": 0.19, "dimensions_of_bonding": 3, "is_polar": false, "nearest_neighbours_Å": {"Cd–Cd": 2.83, "Tb–Cd": 3.33}, "neighbours": {"Tb": "12 Cd at 3.33 Å and 2 Tb at 3.49 Å", "Cd": "5 Cd (3 at 2.83 and 2 at 3.49 Å) and 6 Tb at 3.33 Å"}, "lowest_mixture_of_other_formulas": [{"formula": "TbCd3", "space_group": "P6_3/mmc", "share_of_atoms": 0.667, "formation_energy_eV_per_atom": -0.332, "structure_is_from": "the Materials Project"}, {"formula": "TbCd", "space_group": "Pm-3m", "share_of_atoms": 0.333, "formation_energy_eV_per_atom": -0.379, "structure_is_from": "the Materials Project"}], "energy_above_that_mixture_meV_per_atom": -33}, "measured": ["Measured at an unlisted temperature: a = 4.905 Å and c = 3.450 Å (Dopovidi Akademii Nauk Ukrains'koi RSR, page 1025, 1966; COD 1524773). The relaxed volume is 1.2% larger.", "Measured: volume 23.96 Å³/atom (diffraction)."], "structure": {"cell": {"a": 4.907, "c": 3.49}, "sites": [["Tb", "1a", 0, 0, 0], ["Cd", "2d", "1/3", "2/3", 0.5]], "relaxed_in": "r²SCAN", "before_relaxation": {"source": "a measured one from the Crystallography Open Database", "space_group": "P6/mmm", "cell": {"a": 4.905, "c": 3.45}, "sites": [["Tb", "1a", 0, 0, 0], ["Cd", "2d", "1/3", "2/3", 0.5]]}}, "notes_on_the_results": {"notes": ["Its only moments lie outside the 4f shells of Tb. The real crystal's order would be set by the 4f moments, which are left out.", "The formation energy is relative to hcp Tb (with weak ferromagnetic 5d moments in r²SCAN; another order or stacking of that metal may lie slightly lower) and hcp Cd.", "No other structure of this formula was found to lie lower.", "The relaxed crystal is itself among the listed phases, one from the Materials Project, and the Materials Project or the COD lists a sample in its space group.", "Formation energies here have false steps from one lanthanide to the next. The energy above the hull mostly cancels these steps. These calculations overstate the lanthanides' contraction. In our r²SCAN tests against measured cells, insulators' volumes were typically 2% too large with Pr or Nd and 1 to 2% too small with Dy to Tm, against 0.5% too large with Y, La or Lu.", "The magnetic order is undecided, since the lowest states are too close to rank with confidence. DFT often gives a metal weak moments, outside its 4f shells, that the real one lacks, so this one's may not be real."]}, "run_times": {"relaxation_and_ground_state": ["Our DFT code, r²SCAN single point, 9 runs: from 5 s (3 atoms, 704 k-points, spin-polarised, light settings) to 14 s (6 atoms, 384 k-points, spin-polarised, light settings) on 4 vCPUs (AMD EPYC), summing to 78 s.", "Our DFT code, r²SCAN relaxation (3 atoms, 704 k-points, 7 steps): 8 s on 4 vCPUs (AMD EPYC).", "Our DFT code, r²SCAN relaxation, 2 runs (3 atoms, 3,724 k-points): 8 s (7 steps) and 13 s (spin-polarised, 5 steps) on 16 vCPUs (AMD EPYC).", "Our DFT code, r²SCAN single point with band energies (3 atoms, 3,724 k-points, bands at 258 k-points, spin-polarised): 13 s on 16 vCPUs (AMD EPYC).", "Together these used 15 vCPU-minutes."]}}